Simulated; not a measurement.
{"formula": "ScAl3", "space_group": "Pm-3m", "property": "pair of antisites", "of": {"defect": "Al and Sc on each other's sites", "charge": 0}, "method": {"name": "r²SCAN supercell, relaxed in a fixed cell", "program": "dft", "known_error": "It wasn't checked against measurement; in seven tests a larger cell changed it by up to 0.34 eV, and may change it by more where the two atoms aren't neighbours or leave their sites."}, "notes": ["Two nearby atoms of unlike elements, from among Al and Sc, were exchanged in a supercell of 48 atoms that repeats every 10.0 Å, and all atoms were relaxed in the fixed cell."], "caution": "The crystal's structure or ground state is in some doubt; see the notes after the results.", "values": {"energy_to_exchange_two_nearby_atoms_eV": 3.08}, "structure": {"cell": {"a": 4.086}, "sites": [["Sc", "1a", 0, 0, 0], ["Al", "3c", 0, 0.5, 0.5]], "relaxed_in": "r²SCAN", "starting_structure": "a calculated one from the Materials Project"}, "ground_state": {"method": "r²SCAN", "program": "dft", "energy_above_hull_meV_per_atom": 0, "magnetic_order": "none"}, "notes_on_the_results": {"notes": ["The pair is Al–Sc (2.89 Å), whose exchange takes 3.08 eV.", "The mean distance to the atoms that were nearest to each site goes from 2.89 to 2.92 Å with Sc on Al's site (9 Al and 3 Sc, which end at 2.82 to 3.09 Å) and from 2.89 to 2.85 Å with Al on Sc's site (1 Sc and 11 Al, which end at 2.77 to 2.92 Å).", "A learned potential (PET-OMat) gave DFT its first guess, and found no other low minimum by pushing the atoms around this pair, leaving aside any in which it goes back.", "The remaining notes are on the crystal's structure and ground state.", "Learned potentials relaxed some other structures of this formula and put them higher, and DFT didn't calculate them, so one may still be lower."]}, "run_times": {"this_property": ["The learned potential PET-OMat, relaxations of a supercell with an antisite pair (48 atoms, 1 defect position): 19 s on 16 vCPUs (AMD EPYC).", "r²SCAN relaxation in a fixed cell, 2 runs (48 atoms, 3×3×3 k-mesh, 4 steps): 26 to 33 s each on 16 vCPUs (AMD EPYC).", "r²SCAN single point, 3 runs (48 atoms): from 43 s (3×3×3 k-mesh, spin-polarised) to 1.9 min (192 k-points) on 16 vCPUs (AMD EPYC), summing to 3.5 min.", "r²SCAN single point, 2 runs (4 atoms): 5 s (324 k-points) and 13 s (2,304 k-points) on 4 vCPUs (AMD EPYC).", "Together these used 77 vCPU-minutes.", "Its runs, timed or not, include those on the perfect crystal."]}}